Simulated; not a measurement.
{"formula": "AgAlS2", "space_group": "R3m", "property": "piezoelectric response", "method": {"name": "r²SCAN, from the Berry phases and stresses of strained cells, the Born charges and the vibrations at Γ, at 0 K", "program": "dft", "known_error": "In our tests of r²SCAN on three crystals like wurtzite, d₃₃ was 2 to 20% from the measured one, and a soft crystal's coefficients, or those whose electrons' and atoms' parts largely cancel, can be much further off."}, "notes": ["The remaining notes are on the crystal's structure and ground state.", "r²SCAN puts Cu's and Ag's filled d levels too high, so such a compound's gap is typically 0.6 to 1.1 eV too narrow, and can close."], "caution": "Some of these results are doubtful; see the notes after them.", "values": {"largest_longitudinal_e_C_per_m2": null, "largest_longitudinal_d_pC_per_N": null, "largest_shear_d_pC_per_N": null, "size_of_hydrostatic_d_pC_per_N": null, "largest_longitudinal_g_mV_m_per_N": null, "largest_thickness_coupling_k2_percent": null, "largest_shear_thickness_coupling_k2_percent": null, "largest_clamped_film_e31f_C_per_m2": null, "largest_harvesting_figure_GPa": null, "e_C_per_m2": null, "d_pC_per_N": null}, "structure": {"cell": {"a": 3.517, "c": 20.664}, "sites": [["Ag", "3a", 0, 0, 0], ["Al", "3a", 0, 0, 0.1563], ["S", "3a", 0, 0, 0.4226], ["S", "3a", 0, 0, 0.8832]], "relaxed_in": "r²SCAN", "starting_structure": "a calculated one from the Materials Project"}, "ground_state": {"method": "r²SCAN", "program": "dft", "energy_above_hull_meV_per_atom": 89, "magnetic_order": "none"}, "notes_on_the_results": {"notes": ["No reliable coefficients were found. The lowest vibration at Γ has a frequency of 18i cm⁻¹, which is within its error of zero, so the calculation can't tell whether the crystal would distort. That vibration's kinetic energy is 46% Ag, 36% S and 18% Al.", "The remaining notes are on the crystal's structure and ground state.", "The crystal lies 89 meV per atom above another structure of this formula, a measured one (COD 1509153) in space group I-42d."]}, "run_times": {"this_property": ["r²SCAN DFPT Γ-point phonons, permittivity and Born charges with their ground state (4 atoms, 242 k-points, further k-points of its own for the field's response): 46 s on 4 vCPUs (Intel Xeon).", "r²SCAN DFPT Γ-point phonons with their ground state (4 atoms, 864 k-points): 24 s on 16 vCPUs (Intel Xeon).", "Together these used 9.5 vCPU-minutes."]}}